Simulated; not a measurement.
{"formula": "CaMg2Ga2N4", "space_group": "Cm", "property": "elastic stiffness", "method": {"name": "r²SCAN, from the stresses under strains of about 1% with the atoms relaxed, at 0 K", "program": "dft", "known_error": "In our tests of r²SCAN on semiconductors and insulators without moments, the bulk modulus was typically 6% from the measured one (167 crystals), and the shear modulus 4%, mostly too high (57)."}, "notes": ["The constants are the independent ones, in Voigt's notation, with x along a and y in the plane of a and b.", "The first three moduli are a polycrystal's, as Hill's means of Reuss's and Voigt's bounds, and they give the sound speeds and the Debye temperature. The hydrostatic bulk modulus is a single crystal's, in the limit of zero pressure. The minimum conductivity is Cahill's estimate of what vibrations alone would carry in the same solid fully disordered, at high temperature, and isn't the crystal's.", "An elastically stable crystal can still have unstable vibrations.", "The remaining notes are on the crystal's structure and ground state.", "The gap in r²SCAN is typically 20 to 30% too narrow, by our tests."], "structure": {"cell": {"a": 11.35, "b": 3.291, "c": 8.157, "beta": 132.48}, "sites": [["Ca", "2a", 0, 0, 0], ["Mg", "2a", 0.2049, 0, 0.8536], ["Mg", "2a", 0.6699, 0, 0.4882], ["Ga", "2a", 0.4126, 0, 0.6173], ["Ga", "2a", 0.8525, 0, 0.2175], ["N", "2a", 0.2808, 0, 0.6911], ["N", "2a", 0.4386, 0, 0.1908], ["N", "2a", 0.6272, 0, 0.9137], ["N", "2a", 0.8484, 0, 0.4473]], "relaxed_in": "r²SCAN", "starting_structure": "a calculated one, made by putting other elements into a structure from the Materials Project or the Crystallography Open Database and relaxing it with the learned potential PET-OMat"}, "values": {"bulk_modulus_GPa": 130, "shear_modulus_GPa": 69.6, "young_modulus_GPa": 177, "poisson_ratio": 0.27, "elastically_stable": true, "elastic_constants_GPa": {"C11": 204, "C12": 72.1, "C13": 104, "C22": 274, "C23": 61.6, "C33": 220, "C44": 56.1, "C55": 91.6, "C66": 62.8, "C15": 6.6, "C25": -15.0, "C35": -26.9, "C46": 2.4}, "density_g_per_cm3": 4.2, "hydrostatic_bulk_modulus_GPa": 129, "bulk_modulus_bounds_GPa": [129, 130], "shear_modulus_bounds_GPa": [66.3, 72.8], "universal_anisotropy_index": 0.5, "bulk_over_shear_modulus": 1.86, "young_moduli_along_x_y_z_GPa": [143, 243, 156], "linear_compressibilities_along_x_y_z_per_TPa": [2.61, 2.39, 2.77], "longitudinal_sound_speed_km_per_s": 7.28, "transverse_sound_speed_km_per_s": 4.07, "mean_sound_speed_km_per_s": 4.53, "debye_temperature_K": 581, "minimum_lattice_thermal_conductivity_W_per_m_K": 1.6}, "ground_state": {"method": "r²SCAN", "program": "dft", "energy_above_hull_meV_per_atom": 14, "magnetic_order": "none"}, "run_times": {"this_property": ["r²SCAN relaxation in a fixed cell for the elastic constants, 9 runs (9 atoms, 160 k-points): from 16 s (5 steps) to 68 s (3 steps) on 4 vCPUs, summing to 5.3 min."]}}